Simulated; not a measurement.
{"formula": "Li2Mo2O5(SeO3)2", "space_group": "Pmn2_1", "property": "relaxed structure and ground state", "method": {"name": "PBEsol", "program": "VASP 6.6.1", "in_general": "The crystal is relaxed with density functional theory in VASP, a plane-wave PAW code, using PBEsol, a GGA functional, with spin. DFT starts from a learned potential's guess (PET-MAD or PET-OMat) where that lies near the starting structure, and from the starting structure too where the guess goes far. A few collinear magnetic orders are tried wherever a moment survives, and the relaxation keeps the starting symmetry unless such an order lowers it. All this is at 0 K, for perfectly ordered crystals, without zero-point energy, spin–orbit coupling, a Hubbard U or long-range dispersion forces. VASP gives the energies, forces and stresses, and our own optimiser moves the atoms and the cell, with the stress corrected for the finite cutoff."}, "structure": {"cell": {"a": 8.274, "b": 16.689, "c": 19.274}, "sites": [["Li", "2a", 0, 0.0034, 0], ["Li", "2a", 0, 0.0152, 0.4852], ["Li", "2a", 0, 0.4938, 0.2518], ["Li", "2a", 0, 0.4986, 0.7306], ["Li", "4b", 0.2261, 0.3406, 0.4928], ["Li", "4b", 0.2269, 0.1656, 0.2423], ["Li", "4b", 0.2357, 0.6751, 0.4856], ["Li", "4b", 0.2336, 0.8378, 0.243], ["Mo", "4b", 0.2014, 0.8621, 0.5713], ["Mo", "4b", 0.2024, 0.8419, 0.0613], ["Mo", "4b", 0.2035, 0.0022, 0.8451], ["Mo", "4b", 0.204, 0.6481, 0.8153], ["Mo", "4b", 0.2058, 0.4883, 0.093], ["Mo", "4b", 0.2063, 0.3497, 0.8122], ["Se", "2a", 0, 0.0112, 0.2214], ["Se", "2a", 0, 0.1713, 0.8792], ["Se", "2a", 0, 0.2376, 0.3902], ["Se", "2a", 0, 0.2609, 0.6399], ["Se", "2a", 0, 0.2683, 0.1106], ["Se", "2a", 0, 0.4653, 0.9249], ["Se", "2a", 0, 0.5222, 0.4671], ["Se", "2a", 0, 0.6564, 0.1227], ["Se", "2a", 0, 0.7052, 0.6753], ["Se", "2a", 0, 0.7821, 0.3666], ["Se", "2a", 0, 0.799, 0.9191], ["Se", "2a", 0, 0.982, 0.6779], ["O", "2a", 0, 0.0047, 0.7655], ["O", "2a", 0, 0.0087, 0.8962], ["O", "2a", 0, 0.1044, 0.2503], ["O", "2a", 0, 0.1765, 0.6832], ["O", "2a", 0, 0.2686, 0.8483], ["O", "2a", 0, 0.2725, 0.0257], ["O", "2a", 0, 0.3146, 0.4442], ["O", "2a", 0, 0.4014, 0.7911], ["O", "2a", 0, 0.48, 0.0133], ["O", "2a", 0, 0.4926, 0.1418], ["O", "2a", 0, 0.6002, 0.7847], ["O", "2a", 0, 0.6169, 0.4911], ["O", "2a", 0, 0.7248, 0.8573], ["O", "2a", 0, 0.7525, 0.0912], ["O", "2a", 0, 0.7873, 0.6214], ["O", "2a", 0, 0.803, 0.2832], ["O", "2a", 0, 0.8892, 0.0296], ["O", "2a", 0, 0.9175, 0.5525], ["O", "4b", 0.1556, 0.1977, 0.1324], ["O", "4b", 0.1561, 0.2495, 0.576], ["O", "4b", 0.1568, 0.2578, 0.3299], ["O", "4b", 0.1585, 0.7284, 0.7298], ["O", "4b", 0.1576, 0.4762, 0.5157], ["O", "4b", 0.1577, 0.614, 0.0768], ["O", "4b", 0.1591, 0.9636, 0.2679], ["O", "4b", 0.1617, 0.4003, 0.916], ["O", "4b", 0.1604, 0.7115, 0.377], ["O", "4b", 0.1623, 0.1321, 0.8342], ["O", "4b", 0.1648, 0.9176, 0.6734], ["O", "4b", 0.1653, 0.7696, 0.9688], ["O", "4b", 0.1688, 0.984, 0.4138], ["O", "4b", 0.1678, 0.0919, 0.5228], ["O", "4b", 0.1697, 0.4116, 0.268], ["O", "4b", 0.17, 0.0648, 0.0421], ["O", "4b", 0.1687, 0.5728, 0.2906], ["O", "4b", 0.172, 0.4936, 0.663], ["O", "4b", 0.1967, 0.8724, 0.1466], ["O", "4b", 0.2, 0.7922, 0.5056], ["O", "4b", 0.2162, 0.9012, 0.8289], ["O", "4b", 0.2206, 0.6107, 0.8983], ["O", "4b", 0.2318, 0.2855, 0.7427], ["O", "4b", 0.2343, 0.3869, 0.0785]], "relaxed_in": "PBEsol", "starting_structure": "a measured one from the Crystallography Open Database", "before_relaxation": {"space_group": "Pmn2_1", "cell": {"a": 8.269, "b": 16.655, "c": 19.232}, "sites": [["Li", "2a", 0, 0.0016, 0], ["Li", "2a", 0, 0.0117, 0.4862], ["Li", "2a", 0, 0.4912, 0.2506], ["Li", "2a", 0, 0.4953, 0.7346], ["Li", "4b", 0.216, 0.3392, 0.4954], ["Li", "4b", 0.223, 0.1666, 0.2443], ["Li", "4b", 0.234, 0.6741, 0.4864], ["Li", "4b", 0.235, 0.838, 0.2448], ["Mo", "4b", 0.2011, 0.8625, 0.5733], ["Mo", "4b", 0.2022, 0.8428, 0.0637], ["Mo", "4b", 0.2037, 0.0024, 0.8477], ["Mo", "4b", 0.2042, 0.6478, 0.8172], ["Mo", "4b", 0.2061, 0.4896, 0.0961], ["Mo", "4b", 0.2066, 0.3508, 0.8149], ["Se", "2a", 0, 0.0107, 0.2245], ["Se", "2a", 0, 0.1726, 0.8814], ["Se", "2a", 0, 0.2366, 0.3904], ["Se", "2a", 0, 0.2642, 0.6385], ["Se", "2a", 0, 0.2661, 0.1167], ["Se", "2a", 0, 0.4655, 0.9284], ["Se", "2a", 0, 0.5183, 0.4701], ["Se", "2a", 0, 0.6584, 0.1257], ["Se", "2a", 0, 0.7058, 0.6767], ["Se", "2a", 0, 0.7807, 0.3693], ["Se", "2a", 0, 0.7983, 0.9206], ["Se", "2a", 0, 0.9834, 0.6806], ["O", "2a", 0, 0.0039, 0.7673], ["O", "2a", 0, 0.0078, 0.8986], ["O", "2a", 0, 0.1024, 0.2551], ["O", "2a", 0, 0.1826, 0.6853], ["O", "2a", 0, 0.2693, 0.8493], ["O", "2a", 0, 0.274, 0.0322], ["O", "2a", 0, 0.3126, 0.4442], ["O", "2a", 0, 0.4021, 0.7925], ["O", "2a", 0, 0.4801, 0.0161], ["O", "2a", 0, 0.4916, 0.1455], ["O", "2a", 0, 0.5989, 0.7867], ["O", "2a", 0, 0.613, 0.4939], ["O", "2a", 0, 0.7242, 0.8604], ["O", "2a", 0, 0.7544, 0.0942], ["O", "2a", 0, 0.7878, 0.6239], ["O", "2a", 0, 0.8003, 0.2857], ["O", "2a", 0, 0.8915, 0.0326], ["O", "2a", 0, 0.9177, 0.5523], ["O", "4b", 0.1546, 0.1971, 0.1355], ["O", "4b", 0.1548, 0.2505, 0.578], ["O", "4b", 0.1555, 0.2572, 0.3317], ["O", "4b", 0.1561, 0.7279, 0.7305], ["O", "4b", 0.1567, 0.4736, 0.5182], ["O", "4b", 0.1572, 0.616, 0.0809], ["O", "4b", 0.157, 0.9625, 0.2691], ["O", "4b", 0.159, 0.4019, 0.92], ["O", "4b", 0.1586, 0.7119, 0.3798], ["O", "4b", 0.1604, 0.1331, 0.8372], ["O", "4b", 0.1613, 0.92, 0.6756], ["O", "4b", 0.162, 0.7701, 0.9706], ["O", "4b", 0.1678, 0.9822, 0.4151], ["O", "4b", 0.1704, 0.0925, 0.5247], ["O", "4b", 0.1696, 0.4099, 0.2693], ["O", "4b", 0.1714, 0.065, 0.0435], ["O", "4b", 0.1712, 0.5716, 0.2944], ["O", "4b", 0.172, 0.4907, 0.6656], ["O", "4b", 0.1996, 0.873, 0.1486], ["O", "4b", 0.2009, 0.7931, 0.5076], ["O", "4b", 0.217, 0.902, 0.8334], ["O", "4b", 0.2223, 0.6094, 0.8992], ["O", "4b", 0.2358, 0.2891, 0.7452], ["O", "4b", 0.2369, 0.3889, 0.0828]]}}, "values": {"volume_Å3_per_atom": 13.05, "density_g_per_cm3": 4.04, "formation_energy_eV_per_atom": -1.661, "band_gap_eV": 2.41, "least_direct_gap_eV": 2.43, "magnetic_order": "none"}, "measured": ["The calculation began from the structure of COD 4330274 (Inorganic Chemistry, 2012, doi:10.1021/ic301334c)."], "notes_on_the_results": {"notes": ["Relaxed Li₂Mo₂O₅(SeO₃)₂: space group Pmn2_1, 204 atoms in the primitive cell, 13.05 Å³ per atom, 4.04 g/cm³", "Neighbours: Li1 and Li4 have 4 O at 1.92 to 2.00 Å [LiO₄ tetrahedron, angles 94 to 113°]. Li2 and Li3 have 5 O at 1.99 to 2.12 Å [LiO₅ square pyramid]. Li5, Li6, Li7 and Li8 have 6 O at 1.97 to 2.50 Å. Mo1, Mo3 and Mo6 have 6 O (2 at 1.71 to 1.73, 2 at 1.94 to 1.96 and 2 at 2.20 to 2.29 Å, the nearest two 102 to 104° apart) [MoO₆ octahedron, uneven bonds, angles 71 to 104°]. Mo2, Mo4 and Mo5 have 6 O (2 at 1.71 to 1.73 and 4 at 1.94 to 2.32 Å, the nearest two 103 to 104° apart) [MoO₆ octahedron, uneven bonds, angles 71 to 104°]. Se1, Se2, Se3, Se4, Se5, Se6, Se7, Se8, Se9, Se10, Se11 and Se12 have 3 O at 1.64 to 1.80 Å [SeO₃ trigonal pyramid]. O1, O5, O9, O13, O14 and O15 have 1 Se at 1.71 to 1.73 Å and 2 Mo at 2.27 to 2.32 Å. O2, O8, O10, O11, O17 and O18 have 2 Mo at 1.94 to 1.96 Å and 1 Li at 1.99 to 2.12 Å. O3, O7, O12 and O16 have 1 Se at 1.65 Å and 2 Li at 2.14 to 2.18 Å. O4 and O6 have 1 Se at 1.64 Å and 2 Li at 2.48 to 2.50 Å. O19, O20, O21, O23, O25 and O27 have 1 Se at 1.77 to 1.80 Å, 1 Mo at 1.94 to 1.97 Å (Se–O–Mo 128 to 134°) and 1 Li at 2.24 to 2.37 Å. O22, O24, O26, O28, O29 and O30 have 1 Se at 1.72 to 1.74 Å, 1 Li at 2.02 to 2.12 Å and 1 Mo at 2.16 to 2.20 Å. O31, O32, O33, O34, O35, O36, O37, O38, O39, O40, O41 and O42 have 1 Mo at 1.71 to 1.73 Å and 1 Li at 1.92 to 2.08 Å. The shortest Mo–Mo distance is 3.33 Å, Li–Mo 3.36 Å and Li–Li 3.74 Å.", "Formation energy: −1.661 eV per atom, from bcc Li (space group Im-3m), bcc Mo (space group Im-3m), trigonal Se (space group P3_121) and O₂ molecules.", "Magnetism: no moments survive from a start with parallel spins.", "Band gap (PBEsol): 2.41 eV, indirect, from Γ to the zone-boundary point k = (0.5, 0.5, 0). The least direct gap is 2.43 eV, at the zone-boundary point k = (0.5, 0.5, 0). Here k is in the reciprocal axes of the conventional cell."]}, "run_times": {"this_calculation": ["The learned potential PET-MAD, first guess at the structure, which DFT may not use (204 atoms): 54 s on 4 vCPUs (Intel Xeon).", "VASP, PBEsol single point, 2 runs (204 atoms): 3.4 h (4 k-points, spin-polarised, light settings) and 4.7 h (8 k-points) on 32 vCPUs.", "The learned potential PET-OMat, finite-difference Hessian to precondition DFT's relaxation (204 atoms): 3.2 min on 4 vCPUs (AMD EPYC).", "VASP, PBEsol relaxation (204 atoms, 4 k-points, 5 steps): 7.3 h on 32 vCPUs (AMD EPYC).", "VASP, PBEsol single point with band energies, unfinished (204 atoms, 4 k-points): 10 h on 32 vCPUs (AMD EPYC).", "VASP, PBEsol single point with band energies (204 atoms, 8 k-points, bands at 36 k-points): 9.1 h on 32 vCPUs (Intel Xeon).", "Together these used 1107 vCPU-hours."]}}